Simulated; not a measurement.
{"formula": "BaPtAsO6", "space_group": "P312", "property": "surface energy and work function", "of": {"face": "(1 0 -1 0)", "terminations": ["BaO2, with Pt at 1.52 Å beneath it as cut", "As, with 2 O at 0.15 Å beneath it as cut"]}, "method": {"name": "r²SCAN on a slab", "program": "dft", "known_error": "In our r²SCAN tests on four faces of Fe and Ni, work functions were 0.25 to 1.0 eV too low, and Fe's mean surface energy matched measurement; other magnets' are untested."}, "notes": ["The slab was started in the crystal's magnetic order, and no other was tried at the face.", "The surface stress is rough: in our test on one face of a metal, it went from 0.8 to 1.9 N/m with the mesh and the thickness.", "The cut breaks 6.8 As–O (1.83 to 1.87 Å) and 6.8 Ba–O (2.66 Å) bonds per nm², for the two new faces together.", "The slab's two sides differ, so its energy and stress are their means, and any pair of numbers is in the order of the terminations.", "The slab is bare and stoichiometric. A learned potential (PET-OMat) chose its cut and starting positions, from which r²SCAN relaxed it, with its middle held. A reconstruction may have been missed, and no other thickness was tried.", "The values leave out spin–orbit coupling.", "The remaining notes are on the crystal's structure and ground state.", "Without a U, r²SCAN can turn an insulating oxide or halide with moments into a metal.", "r²SCAN can give a metal moments that are too large, or that the real one lacks, and can choose the wrong order."], "caution": "Some of these results are doubtful; see the notes after them.", "structure": {"cell": {"a": 5.089, "c": 5.825}, "sites": [["Ba", "1a", 0, 0, 0], ["Pt", "1d", "1/3", "2/3", 0.5], ["As", "1f", "2/3", "1/3", 0.5], ["O", "6l", 0.3887, 0.0195, 0.6814]], "relaxed_in": "r²SCAN", "starting_structure": "a calculated one from the Alexandria database", "slab": {"atoms": 27, "thickness_A": 13.3, "surface_cell": {"a": 5.06, "b": 5.83, "gamma": 90.5}}}, "values": {"mean_surface_energy_J_per_m2": 0.92, "work_function_eV": null, "mean_tensile_surface_stress_averaged_over_directions_N_per_m": -0.6, "outer_atoms_move_out_from_slab_middle_A": [{"O": {"least": -0.41, "greatest": -0.04}, "Ba": -0.3}, {"As": -0.43}]}, "ground_state": {"method": "r²SCAN", "program": "dft", "energy_above_hull_meV_per_atom": 75, "magnetic_order": "ferromagnetic", "kind_of_order_is_decided_in_this_method": false}, "notes_on_the_results": {"notes": ["The crystal has next to no gap, but the slab has one of 0.21 eV, and its Fermi level is taken at the middle of that. So its levels are unreliable, and aren't given as values.", "Another cut of this face gives 1.01 J/m², as the mean of its two sides.", "The remaining notes are on the crystal's structure and ground state.", "The magnetic order is undecided, since the lowest states are too close to rank with confidence.", "A distortion to a lower symmetry strains the crystal by up to 1.5% and shifts atoms by up to 0.04 Å, which is averaged out in the structure that is given."]}, "run_times": {"this_property": ["The learned potential PET-OMat, first guess at the structure, which DFT may not use (9 atoms): 13 s on 4 vCPUs (AMD EPYC).", "The learned potential PET-OMat, screening and relaxations of candidate slabs, 3 runs (at most 96 atoms): from 1.8 min (1 face) to 6.4 min (13 faces) on 16 vCPUs, summing to 11 min.", "r²SCAN relaxation in a fixed cell, 4 runs (spin-polarised, cell with vacuum): from 97 s (36 atoms, 40 k-points, 8 steps) to 6.6 min (54 atoms, 32 k-points, 9 steps) on 16 vCPUs, summing to 17 min.", "r²SCAN single point, 8 runs (spin-polarised): from 75 s (36 atoms, 77 k-points, cell with vacuum) to 11 min (54 atoms, 55 k-points, cell with vacuum) on 16 vCPUs, summing to 32 min.", "r²SCAN single point with band energies, 2 runs (spin-polarised, cell with vacuum): 1.8 min (36 atoms, 77 k-points, bands at 22 k-points) and 7.2 min (27 atoms, 110 k-points, bands at 38 k-points) on 16 vCPUs.", "Together these used 18 vCPU-hours.", "These runs were for 4 cuts of its faces together."]}}